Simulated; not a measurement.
{"formula": "Ti2BiSb", "space_group": "Pbcm", "property": "electric field gradients and quadrupole couplings", "method": {"name": "r²SCAN", "program": "dft", "known_error": "In our tests on 74 crystals, none a known magnet or with a U, 83 quadrupole couplings lay typically 10% from the measured ones, but small ones can be far off, and in four salts with nearly degenerate d orbitals Fe's Mössbauer splittings were mostly 1.6 to 3 times too large."}, "notes": ["The gradients are for atoms at rest. Vzz is the tensor's principal value of largest size. A coupling is the size of eQVzz/h, for the isotope's tabulated quadrupole moment Q (Stone, IAEA, INDC(NDS)-0833, 2021, and for Bi arXiv:2503.19488). A site's number counts its element's sites in the structure's order. The gradients are calculated with harder PAW data than usual, which can change the gradients at elements other than Bi by about a tenth.", "Spin–orbit coupling is left out, which can move the gradients at and beside Bi and Sb. In our tests it moved some heavy elements' by next to nothing, and Bi's in Bi₂Se₃ by over half.", "The gradients are those of the magnetic state, whose order, uneven filling of the orbitals or slight distortion can give a site a gradient or an asymmetry that the structure's symmetry forbids. Where it makes a site's atoms differ, the largest is given. An NQR line leaves out the hyperfine field of that order, which would split it.", "The remaining notes are on the crystal's structure and ground state.", "r²SCAN can give a metal moments that are too large, or that the real one lacks, and can choose the wrong order."], "caution": "Some of these results are doubtful; see the notes after them.", "values": {"sites": {"Ti1": {"Vzz_1e21_V_per_m2": -5.29, "asymmetry": 0.07, "isotope": "49Ti", "quadrupole_coupling_size_MHz": 31.6, "highest_NQR_line_MHz": 6.76}, "Ti2": {"Vzz_1e21_V_per_m2": -5.6, "asymmetry": 0.07, "isotope": "49Ti", "quadrupole_coupling_size_MHz": 33.5, "highest_NQR_line_MHz": 7.17}, "Bi": {"Vzz_1e21_V_per_m2": 10.3, "asymmetry": 0.69, "Vzz_axis": "along c", "isotope": "209Bi", "quadrupole_coupling_size_MHz": 105, "highest_NQR_line_MHz": 16.8}, "Sb": {"Vzz_1e21_V_per_m2": -2.09, "asymmetry": 0.93, "isotope": "121Sb", "quadrupole_coupling_size_MHz": 27.5, "highest_NQR_line_MHz": 7.35}}}, "structure": {"cell": {"a": 8.21, "b": 7.142, "c": 6.267}, "sites": [["Ti", "4c", 0.1117, 0.25, 0], ["Ti", "4c", 0.64, 0.25, 0], ["Bi", "4d", 0.3766, 0.0888, 0.25], ["Sb", "4d", 0.1247, 0.576, 0.25]], "relaxed_in": "r²SCAN", "starting_structure": "a calculated one from the Alexandria database"}, "ground_state": {"method": "r²SCAN", "program": "dft", "energy_above_hull_meV_per_atom": 18, "magnetic_order": "antiferromagnetic"}, "notes_on_the_results": {"notes": ["By Löwdin's projections, Bi's p orbital along the axis of Vzz holds 1.26 electrons, and the two across it 1.27 each on average. These counts move charge from anions to cations, so they compare only between sites with like neighbours, and to about 0.03 electron. In our tests an imbalance of under 0.2 electron followed the gradient poorly.", "At Ti1, Ti2 and Sb, a coarser mesh of k-points may change the gradient by up to a quarter, or by 0.04 × 10²¹ V/m² where it is small.", "Where the asymmetry is near 1, Vzz's sign and axis say little."]}, "run_times": {"this_property": ["r²SCAN single point with electric field gradients, 2 runs (32 atoms, spin-polarised, 800 eV cutoff): 8.8 min (80 k-points) and 14 min (128 k-points) on 16 vCPUs (Intel Xeon).", "r²SCAN single point (32 atoms, 120 k-points, spin-polarised): 5.0 min on 16 vCPUs (Intel Xeon).", "Together these used 7.4 vCPU-hours."]}}